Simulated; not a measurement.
{"material": "amorphous HfAl₂O₅", "defect": "Lu in place of Hf", "method": "These results are calculated by density functional theory, in the hybrid HSE06 unless a key names another functional. The film is modelled by 6 periodic cells, with no surface, which were chosen from 8 for a low energy and a wide gap. First the learned potential PET-MAD-S 1.6 quenched them from the melt at about 70 K/ps, with springs to keep hot anions from pairing. r²SCAN then aged each by keeping whichever of over 100 local disturbances lowered it, and r²SCAN+rVV10 relaxed it to zero stress. Plain r²SCAN then relaxed its atoms once more. Each site is a random Hf atom of a cell. The film only relaxes about the defect, and isn't melted or annealed with it, so an impurity that was there during growth may be bonded otherwise. Our plane-wave PAW DFT code relaxed each charge at fixed volume and spin, first in r²SCAN (500 eV) from distorted starts and from the neighbouring charges' structures, and then in HSE06 (450 eV) from the best of those, at the k-point (¼, ¼, ¼), with Γ too for the band edges. Spin–orbit coupling and zero-point motion are left out. Charged cells have Kumagai and Oba's correction, and vertical levels that of Gake et al., both in our own code, with the film's dielectric constants from perturbation theory in r²SCAN, at Γ in one to three of its cells.", "known_error": "In our tests, mostly on vacancies, H and main-group guests in oxides and nitrides, a site's thermodynamic level in HSE06 moved by 0.05 eV in VASP at the same structures (root mean square), by 0.2 in a cell four times as large, and by 0.2 with 60% more starts, which moved a mean of six sites by 0.1. Most hardly moved, and a few by 1 eV or more. Those starts moved HSE06's vertical levels by 0.4 eV, and formation energies in both HSE06 and r²SCAN by 0.2, apart from two sites in Si₃N₄. Where we compared them, HSE06's gaps of such cells lay from about 1.5 eV under measured ones (SiO₂ and AlN) to about 1 over (Nb₂O₅), so whether a level near an edge is in a real film's gap isn't settled.", "check_against_measurements": "In HSE06, eleven vertical levels in amorphous oxides were 0.9 eV from measured absorption, photoemission and detrapping energies (root mean square), which misses our bar of 0.6, though an absorption also has the attraction that these leave out. The error in a change was 1.2 eV, against 2.1 for predicting none. HSE06's thermodynamic levels in two silicate glasses failed against redox potentials in melts: under 80% of pairs were in order, and changes were worse than predicting none. A melt compensates each charge and these cells don't, and the errors follow the defect's charge, by about 1 eV for each unit.", "definitions": "A level is the Fermi level at which two relaxed charges are equal in energy, whatever barrier lies between them. A vertical level keeps the atoms of its first charge, and has no attraction between electron and hole. Each method's edges are its own highest filled and lowest empty levels of the same cell with nothing added. They can be tail states, and they and the film's own traps can lie on the miscoordinated atoms that a fast quench leaves. U is the level at which a charge gains an electron less that at which it loses one. It is given only at sites where every carrier is on or beside the defect, and the spin on the Lu changes in both steps with no bond between anions made or broken, so its mean needn't be the difference of the mean levels. A carrier counts as spread if under about half of it lies in a sphere of 15 atoms' volume. So small a cell can't hold a shallow, hydrogen-like state. A state with no unpaired electron is spin-restricted. Each method has its own state of each charge, which is the lowest that it found, except that one with a spread carrier has to be 0.7 eV lower to count, and one with a carrier trapped elsewhere 0.5 eV. Charges that weren't tried can be lower, as the film itself can trap further carriers. A bond is any contact within 0.45 Å of the covalent radii's sum that no third atom bridges at over 80°. Formation energies have the Fermi level at the method's own valence edge, and exchange atoms with hcp Lu and hcp Hf. They leave out what the glass itself gained, where undoing the defect shows a gain. If the Lu held all the change, its formal valence would be the charge plus 4. An atom's spin or share is that in its Voronoi cell.", "charges_tried": ["0", "−1"], "site": "1 of 6", "place_angstrom": [10.35, 7.93, 7.48], "bonds_of_the_Hf_that_was_there_in_r2scan": "O at 2.04, O at 2.07, O at 2.15, O at 2.16, O at 2.16, O at 2.23, O at 2.35 Å", "the_host_cells_atoms_by_number_of_bonds_in_r2scan": {"Al": {"4": 7, "5": 19, "6": 2}, "Hf": {"5": 1, "6": 4, "7": 8, "8": 1}, "O": {"2": 2, "3": 48, "4": 20}}, "structure_before_relaxing_made_from_the_r2scan_host": {"lattice_angstrom": [[10.701, 0.429, -0.087], [0.432, 10.55, 0.058], [-0.091, 0.06, 11.03]], "positions_angstrom": {"Al1": [8.18, 1.33, 3.96], "Al2": [1.84, 8.14, 5.42], "Al3": [6.03, 7.65, 1.26], "Al4": [7.5, 6.1, 3.25], "Al5": [4.05, 1.26, 1.24], "Al6": [1.04, 1.0, 4.58], "Al7": [5.02, 3.07, 10.17], "Al8": [5.67, 1.06, 7.17], "Al9": [3.54, 5.79, 11.49], "Al10": [9.41, 4.62, 0.32], "Al11": [4.93, 4.91, 3.36], "Al12": [7.87, 7.43, 9.69], "Al13": [9.04, 1.75, 6.68], "Al14": [6.92, 3.25, 7.72], "Al15": [5.75, 8.58, 8.24], "Al16": [3.57, 0.97, 8.9], "Al17": [7.53, 7.32, 6.59], "Al18": [1.52, 2.68, 6.97], "Al19": [4.56, 9.72, 5.93], "Al20": [3.55, 9.8, 3.42], "Al21": [8.38, 9.15, 2.15], "Al22": [6.75, 5.09, 10.49], "Al23": [5.56, 7.41, 4.66], "Al24": [1.27, 4.99, 5.55], "Al25": [7.17, 3.0, 2.05], "Al26": [10.53, 2.21, 2.16], "Al27": [9.54, 9.46, 4.95], "Al28": [5.02, 1.67, 4.08], "Hf29": [1.59, 10.29, 7.63], "Hf30": [3.28, 8.94, -0.15], "Hf31": [6.68, 10.73, 10.71], "Hf32": [8.6, 4.65, 5.59], "Hf33": [10.26, 10.85, 10.45], "Hf34": [10.01, 4.77, 8.39], "Hf35": [0.98, 8.99, 2.26], "Hf36": [10.34, 6.63, 2.71], "Hf37": [1.98, 3.88, 2.41], "Hf38": [4.54, 4.37, 6.23], "Hf39": [2.85, 7.07, 8.22], "Hf40": [1.39, 2.87, 10.62], "Hf41": [0.49, 6.99, 10.68], "O42": [7.77, 4.12, 0.75], "O43": [2.21, -0.12, 9.38], "O44": [5.91, 6.91, 2.87], "O45": [2.28, 8.47, 3.8], "O46": [3.92, 5.57, 7.66], "O47": [8.78, 2.19, 2.43], "O48": [4.36, 7.45, 0.81], "O49": [1.09, 3.23, 8.57], "O50": [11.25, 6.41, 8.71], "O51": [6.91, 9.18, 9.52], "O52": [6.84, 9.27, 1.28], "O53": [7.34, 1.5, 7.35], "O54": [7.25, 6.62, 4.98], "O55": [9.96, 6.26, 0.68], "O56": [0.4, 1.39, 6.24], "O57": [4.9, 4.82, 10.82], "O58": [1.22, 8.4, 8.51], "O59": [2.63, 2.28, 1.32], "O60": [0.47, 9.01, 6.15], "O61": [5.11, 2.75, 7.21], "O62": [5.61, 2.14, 0.77], "O63": [2.95, 10.68, 4.95], "O64": [8.56, 2.8, 5.08], "O65": [6.7, 4.52, 6.45], "O66": [4.15, 0.7, 2.89], "O67": [4.6, 5.9, 4.83], "O68": [1.1, 2.42, 3.57], "O69": [1.18, 7.02, 1.69], "O70": [2.02, 4.62, 0.33], "O71": [8.42, 10.05, 3.61], "O72": [3.07, 8.68, 6.64], "O73": [6.48, 3.74, 9.33], "O74": [4.26, 8.16, 9.1], "O75": [5.04, 10.22, 7.71], "O76": [9.79, 9.53, 1.17], "O77": [8.03, 0.95, 10.65], "O78": [5.19, 0.65, 5.5], "O79": [3.66, 5.06, 2.17], "O80": [6.91, 6.78, 0.01], "O81": [4.58, 10.53, 11.15], "O82": [8.78, 3.42, 7.53], "O83": [1.17, 5.21, 3.82], "O84": [10.11, 3.74, 10.13], "O85": [3.32, 2.5, 9.88], "O86": [9.06, 6.25, 7.04], "O87": [5.36, 1.34, 9.22], "O88": [10.69, 4.52, 6.23], "O89": [0.11, 0.19, 3.27], "O90": [10.96, 1.52, 0.46], "O91": [6.58, 1.87, 3.36], "O92": [1.4, 6.61, 6.29], "O93": [8.47, 5.59, 9.7], "O94": [8.94, 0.54, 5.42], "O95": [8.76, 8.59, 6.32], "O96": [2.52, 6.86, 10.29], "O97": [2.85, 9.69, 1.76], "O98": [2.57, 1.3, 7.43], "O99": [10.47, 8.35, 3.78], "O100": [6.9, 7.16, 8.23], "O101": [4.43, 3.36, 4.22], "O102": [6.62, 4.52, 2.99], "O103": [9.51, 8.24, 9.44], "O104": [2.5, 3.84, 6.05], "O105": [8.4, 7.4, 2.43], "O106": [5.84, 8.25, 6.37], "O107": [10.1, 0.73, 8.36], "O108": [1.08, 8.97, 11.05], "O109": [10.76, 3.94, 1.51], "O110": [9.09, 5.32, 3.73], "O111": [4.79, 8.92, 4.29], "Lu112": [10.35, 7.93, 7.48]}}, "gap_in_hse06_ev": 5.98, "gap_in_r2scan_ev": 4.72, "levels": [{"charges": "0/−1", "above_valence_edge_in_hse06_ev": 1.46, "below_conduction_edge_in_hse06_ev": 4.52, "above_valence_edge_in_r2scan_ev": 0.69, "notes_on_hse06": ["Here a carrier lies mainly on the film's atoms beyond the defect's first neighbours at charge 0, in a trap that the film has anyway or that the defect made."]}], "states_in_hse06": [{"charge": "0", "unpaired_electrons": 1, "carriers": "some trapped elsewhere in the film", "lowest_of_the_charges_tried_at_fermi_levels": "below 1.46 eV", "formation_energy_in_r2scan_ev": 1.59, "bonds_of_the_added_Lu": "O at 2.13, O at 2.17, O at 2.26, O at 2.29, O at 2.31, O at 2.36, O at 2.51 Å", "atoms_with_most_spin": [{"atom": "O64", "spin": 0.81, "from_the_added_atom_angstrom": 6.0, "bonds": "Al at 1.86, Hf at 2.08 Å"}, {"atom": "O94", "spin": 0.1, "from_the_added_atom_angstrom": 4.0, "bonds": "Al at 1.76, Al at 1.83, Al at 1.85 Å"}], "other_minima": [{"uncorrected_energy_over_this_in_hse06_ev": 1.06, "unpaired_electrons": 1, "carriers": "on or beside the defect"}], "unpaired_electrons_tried_in_either_method": [1], "starts": {"HSE06": 3, "r²SCAN": 9}, "largest_force_ev_per_angstrom": 0.046, "relaxed_positions_of_atoms_that_moved_over_0.15_angstrom": {"Al13": [9.01, 1.49, 7.09], "Al16": [3.56, 0.94, 9.12], "Al18": [1.68, 2.6, 7.04], "Al27": [9.58, 9.6, 5.01], "Hf33": [10.26, 10.67, 10.46], "O43": [2.1, -0.06, 9.47], "O47": [8.73, 2.14, 2.28], "O53": [7.27, 1.44, 7.49], "O56": [0.57, 1.38, 6.28], "O64": [8.88, 2.9, 4.64], "O65": [6.73, 4.41, 6.34], "O82": [8.79, 3.32, 7.38], "O94": [8.87, 0.78, 5.49], "O98": [2.73, 1.26, 7.53], "O103": [9.53, 8.3, 9.68], "O109": [10.77, 3.83, 1.42]}}, {"charge": "−1", "unpaired_electrons": 0, "lowest_of_the_charges_tried_at_fermi_levels": "above 1.46 eV", "formation_energy_in_r2scan_ev": 2.28, "correction_included_in_hse06_ev": 0.17, "bonds_of_the_added_Lu": "O at 2.14, O at 2.16, O at 2.26, O at 2.27, O at 2.30, O at 2.31, O at 2.51 Å", "unpaired_electrons_tried_in_either_method": [0], "starts": {"HSE06": 1, "r²SCAN": 7}, "largest_force_ev_per_angstrom": 0.039, "relaxed_positions_of_atoms_that_moved_over_0.15_angstrom": {"O103": [9.5, 8.3, 9.64]}}]}